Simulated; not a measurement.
{"formula": "Mn2IBrCl2", "space_group": "R3m", "property": "effective masses", "method": {"name": "r²SCAN+U+rVV10 without spin–orbit coupling or phonons, as the bare bands' conductivity masses, averaged over each edge's carriers at 300 K", "program": "The DFT code and BoltzTraP2 26.3.1", "known_error": "We have no test on magnets, whose masses depend strongly on the functional and the U."}, "notes": ["A carrier's mass is the harmonic mean over directions.", "The distance to the next band is the least at one k-point, among the states within 0.1 eV of the edge.", "A density-of-states mass is that of one band with both spins which would hold as many carriers.", "Spin–orbit coupling on its heavy atoms can change the masses markedly.", "Spin–orbit coupling splits a degenerate valence top, and can make the holes' density-of-states mass lighter.", "The moments are held in their order, which a real crystal may have lost at 300 K. Another order, even of nearly the same energy, can halve or double a heavy mass.", "Values are capped at 50 mₑ. A heavier mass is only rough, and the interpolation's noise can make it far too light.", "These masses can depend strongly on the U, and with the same U two codes differed by a quarter in one of our tests. Real carriers in such a crystal may hop as small polarons, which are left out.", "Coordinates of k are in the reciprocal axes of the conventional cell.", "The remaining notes are on the crystal's structure and ground state.", "In our tests on five chlorides and bromides, the gap in r²SCAN with a U was up to 1.5 eV too narrow.", "With spin–orbit coupling a gap in r²SCAN+U+rVV10 is usually too narrow, so it needn't be nearer the real one than the gap without.", "r²SCAN+U+rVV10 can choose the wrong magnetic order, or give one to a crystal that really has none."], "values": {"electron_mass_mₑ": 1.8, "electron_masses_by_direction_mₑ": {"in the ab plane": 1.2, "along c": "over 50"}, "electron_density_of_states_mass_mₑ": 4.4, "effective_density_of_conduction_states_at_300_K_per_cm3": 2.3e+20, "conduction_bottom_at": "zone-boundary point k = (0, 0.5, 1)", "distance_to_the_next_conduction_band_of_its_spin_eV": 0.7, "distance_to_the_conduction_bottom_of_the_other_spin_eV": 0.06, "hole_mass_mₑ": 1.2, "hole_masses_by_direction_mₑ": {"in the ab plane": 0.8, "along c": "over 50"}, "hole_density_of_states_mass_mₑ": 2.0, "effective_density_of_valence_states_at_300_K_per_cm3": 7e+19, "valence_top_at": "zone-boundary point k = (0, 0, 1.5)", "distance_to_the_next_valence_band_of_its_spin_eV": 0.0, "distance_to_the_valence_top_of_the_other_spin_eV": 0.57}, "structure": {"cell": {"a": 3.87, "c": 36.852}, "sites": [["Mn", "3a", 0, 0, 0], ["Mn", "3a", 0, 0, 0.4935], ["I", "3a", 0, 0, 0.2087], ["Br", "3a", 0, 0, 0.3745], ["Cl", "3a", 0, 0, 0.6312], ["Cl", "3a", 0, 0, 0.7915]], "relaxed_in": "r²SCAN+U+rVV10 (U = 1.7 eV on Mn)", "starting_structure": "a calculated one, made by putting other elements into a structure from the Materials Project or the Crystallography Open Database and relaxing it with the learned potential PET-OMat"}, "ground_state": {"method": "r²SCAN+U+rVV10", "program": "dft", "energy_above_hull_meV_per_atom": 35, "magnetic_order": "ferrimagnetic"}, "notes_on_the_results": {"notes": ["Electrons, whose edge lies at the zone-boundary point k = (0, 0.5, 1): 1.22 mₑ in the ab plane and 3100 along c, with a harmonic mean of 1.83. Their density-of-states mass, that of one band with both spins which would hold as many carriers as all their valleys do, is 4.41 mₑ. At the edge's own wavevector, the next band of its spin lies 0.81 eV higher. Among the states within 0.1 eV of the edge, that vertical distance falls to about 0.70 eV. The other spin's edge lies about 0.06 eV higher.", "Holes, whose edge lies at the zone-boundary point k = (0, 0, 1.5): 0.80 mₑ in the ab plane and over 52000 along c, with a harmonic mean of 1.21. Their density-of-states mass, that of one band with both spins which would hold as many carriers as all their valleys do, is 1.97 mₑ. Two bands of one spin meet at the edge, to within 5 meV. The other spin's edge lies about 0.57 eV lower.", "The remaining notes are on the crystal's structure and ground state.", "Its opposed Mn moments are equal, as in an antiferromagnet, and it counts as ferrimagnetic only because no symmetry relates their sites."]}, "run_times": {"this_property": ["r²SCAN+U+rVV10 single point with band energies, 6 runs (6 atoms, 338 k-points, spin-polarised): from 11 s (bands at 49 k-points) to 36 s (bands at 320 k-points) on 16 vCPUs, summing to 2.4 min.", "r²SCAN+U+rVV10 single point with band energies (6 atoms, 338 k-points, bands at 1 k-point, spin-polarised): 22 s on 4 vCPUs (Intel Xeon).", "BoltzTraP2, band interpolation and Boltzmann transport (6 atoms, 6 bands, 701 irreducible k-points): 31 s on 4 vCPUs (AMD EPYC).", "Together these used 41 vCPU-minutes."]}}